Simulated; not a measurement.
{"material": "amorphous Zr₄₁Si₂₆Al₂₃Hf₁₀ oxide", "family": "amorphous high-κ oxides", "design": {"base": "Zr", "second": "Hf", "second_percent": 10, "third": "Al", "third_percent": 23, "fourth": "Si", "fourth_percent": 26, "nitrogen": 0}, "nominal_atomic_percent": {"Al": 7.97, "Hf": 3.47, "O": 65.34, "Si": 9.01, "Zr": 14.21}, "method": "The learned potential PET-MAD-S 1.6 cooled 6 melts of about 100 atoms (starting temperature 4000 to 4400 K) at 88 to 96 K/ps, with its pressure corrected to DFT's, to 45% of their starting temperature, and then to 300 K in a few ps. r²SCAN+rVV10 then relaxed each glass's atoms and volume at 0 K. Springs kept the hot anions from pairing. So fast a quench leaves more disorder than a real glass has, and the composition may really crystallise or unmix. VASP then calculated the cells in r²SCAN+rVV10 at one k-point, without spin. A cell counts as relaxed if no force is over 0.15 eV/Å. A learned potential proposes how the ions follow a strain or a field, and directions in which it slides are pinned. That can leave one cell's modulus a fifth too high. The moduli are Voigt's averages, an upper bound. Neighbours are counted within 1.32 times the cation's usual distance to its three nearest anions, and their means are over the cations. The mean bond length averages each kind of bond's median. The formation energy is from the elements' crystals and molecules, whose runs had their own cutoff and k-meshes, with no correction. The electrons' responses are plain r²SCAN's. The spectrum is of independent electrons on a finer mesh, with the empty bands raised by HSE06's shift. Tauc's line is fitted where α is 30,000 to 200,000 per cm, and no gap is given where it ends well below the cells' lowest transitions. The index is at 633 nm, from ε∞ in a finite field, with that spectrum's dispersion.", "check_against_measurements": {"summary": "Against measurements on dense films and bulk glasses of oxides and oxynitrides, this method's mean error, and its root-mean-square error in a change, were: density 1% low and 5% (45 cases); Young's modulus 18% low and 21% (29 cases); index 1% high and 3% (34 cases); dielectric constant κ 3% low and 37% (76 cases); Tauc gap 13% low and 23% (31 cases, and 1 with no value). Over amorphous materials of all sorts, they were 1% high and 2% for 50 bond lengths, and 1% high and 13% for 53 coordination numbers. No formation energy or thermal conductivity was compared.", "properties": {"density": {"bar": "met", "least_change_taken_as_resolved": "12%"}, "Young's modulus": {"bar": "missed, with an error in a change of 21% (23% among films), against a bar of 11% and 64% for predicting no change", "least_change_taken_as_resolved": "26%"}, "refractive index": {"bar": "missed, with an error in a change of 4.1% among films, against a bar of 3.5% and 19% for predicting no change", "least_change_taken_as_resolved": "7%"}, "dielectric constant κ": {"bar": "missed, with an error in a change of 37% (45% among films), against a bar of 15% and 90% for predicting no change", "least_change_taken_as_resolved": "57%"}, "Tauc gap": {"bar": "missed, with an error in a change of 23%, against a bar of 9% and 39% for predicting no change", "least_change_taken_as_resolved": "26%"}, "mean bond length": {"bar": "missed, with an error in a change of 2.7% among films, against a bar of 2% and 22% for predicting no change", "least_change_taken_as_resolved": "4%"}, "mean coordination number": {"bar": "missed, with an error in a change of 13% (15% among films), against a bar of 10% and 69% for predicting no change", "least_change_taken_as_resolved": "17%"}}}, "known_limit": "In the comparison with measurements, five of nine films with much La or Zr had a calculated κ of 1.6 to 1.8 times the measured one, though two of LaLuO₃ had a third too little. So a rise in κ that comes from adding either may not be real.", "density_g_per_cm3": {"mean": 4.557, "standard_error": 0.104, "cells": 6}, "youngs_modulus_gpa": {"mean": 110.874, "standard_error": 6.515, "cells": 5}, "refractive_index": {"mean": 1.898, "standard_error": 0.024, "cells": 4}, "static_dielectric_constant": {"mean": 13.148, "standard_error": 0.894, "cells": 4}, "tauc_gap_ev": {"mean": 5.471, "standard_error": 0.09, "cells": 4}, "mean_coordination": {"mean": 5.298, "standard_error": 0.09, "cells": 6}, "mean_bond_length_angstrom": {"mean": 1.967, "standard_error": 0.006, "cells": 6}, "formation_energy_ev_per_atom": {"mean": -3.352, "standard_error": 0.004, "cells": 6}, "reuss_lower_bound_on_youngs_modulus_gpa": 97.378, "neighbours": {"Al": {"O": {"number": 4.479, "median_distance_angstrom": 1.802}}, "Hf": {"O": {"number": 6.429, "median_distance_angstrom": 2.118}}, "O": {"Al": {"number": 0.548, "median_distance_angstrom": 1.802}, "Hf": {"number": 0.344, "median_distance_angstrom": 2.118}, "Si": {"number": 0.561, "median_distance_angstrom": 1.634}, "Zr": {"number": 1.357, "median_distance_angstrom": 2.133}}, "Si": {"O": {"number": 4.074, "median_distance_angstrom": 1.634}}, "Zr": {"O": {"number": 6.259, "median_distance_angstrom": 2.133}}}, "spectrum": {"note": "Near and below the gap it includes the defect states that so fast a quench leaves.", "photon_energy_ev": [4.5, 5.0, 5.5, 6.0, 6.5, 7.0, 7.5, 8.0, 8.5], "epsilon_2": [0.0, 0.0, 0.03, 0.336, 1.139, 2.206, 3.073, 3.522, 3.681]}, "notes_on_the_results": {"remarks": ["Cell 5 gave no elastic constants. They came out unstable, which this method's noise can cause.", "HSE06's highest filled and lowest empty levels at Γ, which may be a defect's, lie 5.55, 5.30, 5.34, 5.32 eV apart in the cells. It puts the six levels on each side of the gap 1.18 eV further apart, on average, than r²SCAN does.", "Tauc's line is fitted to the cells' mean r²SCAN spectrum of independent electrons, raised by that much, where α is 30,000 to 200,000 cm⁻¹. α first reaches 10,000 cm⁻¹ at 5.65 eV and 100,000 cm⁻¹ at 6.30 eV.", "The cells' own indices are 1.894, 1.961, 1.843, 1.890, and those cells' mean density is 4.614 g/cm³."]}, "run_times": ["melt and quench on the learned potential PET-MAD-S 1.6 (with VASP's single points, to correct its pressure), 6 runs (98 to 101 atoms): 3,612 to 5,515 s each on 4 vCPUs (AMD EPYC, Intel Xeon).", "r²SCAN+rVV10 relaxation in VASP, 6 runs (98 to 101 atoms): 318 to 1,046 s each on 16 vCPUs (AMD EPYC, Intel Xeon).", "r²SCAN response to a field in VASP, 4 runs (98 to 101 atoms): 910 to 2,327 s each on 16 vCPUs (AMD EPYC, Intel Xeon).", "r²SCAN+rVV10 force constants in VASP, 4 runs (98 to 101 atoms): 573 to 801 s each on 16 vCPUs (AMD EPYC, Intel Xeon).", "r²SCAN+rVV10 elastic constants in VASP, 5 runs (98 to 101 atoms): 697 to 1,769 s each on 16 vCPUs (AMD EPYC).", "HSE06 levels in VASP, 4 runs (98 to 101 atoms): 172 to 358 s each on 16 vCPUs (AMD EPYC).", "r²SCAN optical spectrum in VASP, 4 runs (98 to 101 atoms): 626 to 1,014 s each on 16 vCPUs (AMD EPYC).", "r²SCAN+rVV10 elastic constants in VASP, with no result: 1,217 s on 16 vCPUs (Intel Xeon)."]}